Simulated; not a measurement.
{"formula": "AlVTe2O8", "space_group": "P2_1/c", "property": "relaxed structure and ground state", "method": {"name": "BEEF-vdW", "program": "VASP 6.6.1", "in_general": "The crystal is relaxed with density functional theory in VASP, a plane-wave PAW code, using BEEF-vdW, a nonlocal van der Waals functional that was trained on molecules, solids and surfaces, with spin. DFT starts from a learned potential's guess (PET-MAD or PET-OMat) where that lies near the starting structure, and from the starting structure too where the guess goes far. A few collinear magnetic orders are tried wherever a moment survives, and the relaxation keeps the starting symmetry unless such an order lowers it. All this is at 0 K, for perfectly ordered crystals, without zero-point energy, spin–orbit coupling or a Hubbard U. VASP gives the energies, forces and stresses, and our own optimiser moves the atoms and the cell, with the stress corrected for the finite cutoff."}, "values": {"volume_Å3_per_atom": 14.25, "density_g_per_cm3": 4.48, "formation_energy_eV_per_atom": -1.832, "band_gap_eV": 2.83, "least_direct_gap_eV": 2.83, "magnetic_order": "none"}, "structure": {"cell": {"a": 8.419, "b": 4.898, "c": 17.93, "beta": 112.31}, "sites": [["Al", "4e", 0.0091, 0.2403, 0.1743], ["V", "4e", 0.2613, 0.2216, 0.4262], ["Te", "4e", 0.2037, 0.6518, 0.0722], ["Te", "4e", 0.3116, 0.7395, 0.7771], ["O", "4e", 0.0394, 0.092, 0.5824], ["O", "4e", 0.0957, 0.0531, 0.9001], ["O", "4e", 0.0963, 0.5604, 0.2505], ["O", "4e", 0.2064, 0.5734, 0.8608], ["O", "4e", 0.2174, 0.0664, 0.2121], ["O", "4e", 0.321, 0.1135, 0.5316], ["O", "4e", 0.3641, 0.5996, 0.1812], ["O", "4e", 0.4231, 0.135, 0.914]], "relaxed_in": "BEEF-vdW", "starting_structure": "a measured one from the Crystallography Open Database", "before_relaxation": {"space_group": "P2_1/c", "cell": {"a": 7.935, "b": 4.841, "c": 17.697, "beta": 112.86}, "sites": [["Al", "4e", 0.0121, 0.2488, 0.1756], ["V", "4e", 0.2713, 0.2241, 0.4285], ["Te", "4e", 0.2065, 0.6642, 0.0697], ["Te", "4e", 0.3295, 0.7344, 0.7791], ["O", "4e", 0.0339, 0.0806, 0.5798], ["O", "4e", 0.0967, 0.0465, 0.9007], ["O", "4e", 0.0995, 0.5707, 0.2507], ["O", "4e", 0.2224, 0.5689, 0.8616], ["O", "4e", 0.2324, 0.0759, 0.2144], ["O", "4e", 0.3317, 0.1088, 0.534], ["O", "4e", 0.3723, 0.6117, 0.1797], ["O", "4e", 0.4444, 0.1263, 0.9202]]}}, "measured": ["Measured at 298 K: a = 7.935 Å, b = 4.841 Å, c = 17.697 Å and β = 112.86° (Bae et al., Inorganic Chemistry, 2016; COD 4344686). The relaxed volume is 9.2% larger. In the measured cell, the relaxed fractional coordinates put every atom within 0.17 Å of its measured place."], "notes_on_the_results": {"notes": ["Relaxed AlVTe₂O₈: space group P2_1/c, 48 atoms in the primitive cell, 14.25 Å³ per atom, 4.48 g/cm³", "Neighbours: Al has 6 O at 1.83 to 2.07 Å [AlO₆ octahedron, uneven bonds, angles 80 to 98°]. V has 4 O at 1.62 to 1.84 Å [VO₄ tetrahedron, uneven bonds]. Te1 has 3 O (1 at 1.89, 1 at 1.92 and 1 at 1.93 Å) [TeO₃ trigonal pyramid]. Te2 has 4 O at 1.88 to 2.17 Å. O1 and O5 have 1 Te at 1.88 to 1.89 Å and 1 Al at 1.83 to 1.94 Å (Te–O–Al 133 to 136°). O2 has 1 V at 1.70 Å and 1 Al at 1.93 Å (V–O–Al 142°). O3 has 1 Te at 1.95 Å and 2 Al at 2.03 and 2.07 Å. O4 has 1 V at 1.81 Å, 1 Al at 1.91 Å (V–O–Al 125°) and 1 Te at 2.17 Å. O6 has 1 V at 1.84 Å and 1 Te at 1.93 Å (V–O–Te 127°). O7 has 2 Te at 1.92 and 2.08 Å (120° apart). O8 has 1 V at 1.62 Å. The shortest Al–V distance is 3.30 Å and Al–Al 3.70 Å.", "The strongest bonds, judged by their lengths, form layers, and the shortest contact between those is Te–O at 3.04 Å.", "Formation energy: −1.832 eV per atom, from fcc Al (space group Fm-3m), bcc V (space group Im-3m), trigonal Te (space group P3_121) and O₂ molecules.", "Magnetism: no moments survive from a start with parallel spins.", "Band gap (BEEF-vdW): 2.83 eV, direct, at the zone-boundary point k = (0.5, 0, 0). The valence bands are as high at a point near k = (0.42, 0, −0.61), to within 0.01 eV. Here k is in the reciprocal axes of the conventional cell."]}, "run_times": {"this_calculation": ["The learned potential PET-OMat, first guess at the structure, which DFT may not use (48 atoms): 19 s on 4 vCPUs (AMD EPYC).", "VASP, BEEF-vdW single point (48 atoms, 8 k-points, spin-polarised, light settings): 9.3 min on 32 vCPUs (AMD EPYC).", "The learned potential PET-OMat, finite-difference Hessian to precondition DFT's relaxation, 2 runs (48 atoms): 15 to 16 s each on 4 vCPUs (Intel Xeon).", "VASP, BEEF-vdW relaxation, 2 runs (48 atoms): 14 min (8 k-points, 5 steps) and 24 min (30 k-points, 3 steps) on 32 vCPUs.", "VASP, BEEF-vdW single point with band energies (48 atoms, 12 k-points, bands at 58 k-points): 27 min on 32 vCPUs (AMD EPYC).", "Together these used 40 vCPU-hours."]}}